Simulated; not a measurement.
{"capacitor": "A film of polar (Pca2₁) Hf₀.₅Zr₀.₅O₂ (001), 8 cation planes thick, at −2% strain, between Ti-ended TiN(111) electrodes", "model": "It's a periodic stack at 0 K, which starts as one domain with abrupt, coherent interfaces, though the search may move their outermost anions. One slab of the electrode joins the film's top to the next image's bottom, which shorts the capacitor. The cell's area is 76.1 Å², each plane has 6 of the film's cations, and the electrodes are strained onto it. The alloy is one ordered arrangement, with the same composition in every layer, so its gap can differ from a random alloy's. The strain is biaxial, and counted from the stress-free polar bulk. Below, the bulk is a crystal that is held at the film's lattice in the plane, and relaxed across it. Unless a change is named, the film starts stoichiometric, with each face ending in half of a plane of O, one for each outermost cation. Polarisation is counted from the cubic fluorite's, with every O kept between its two planes of cations.", "method": "Plane-wave PAW DFT in VASP 6.6.1 at 520 eV, with 2 irreducible k-points, Gaussian smearing of 0.15 eV and no spin. For each face the learned potential PET-MAD proposed structures, from a basin-hopping search of the registry and the outermost atoms' places, at one orientation of the electrode. Where it found several low ones, they were ranked by three DFT steps each, in a film of 6 cation planes whose middle was held as in the bulk. The whole stack's atoms and its third cell vector were then relaxed in r²SCAN+rVV10, with PET-MAD proposing the steps. Every other method is a single point on that structure. A barrier is the distance from the Fermi level to the film's band edge, extrapolated to its outermost cations along the straight line of the electrostatic potential at its middle's atoms, whose slope is the field. In a polar (001) fluorite that line is fitted with a tail from each face, which falls to 31% a plane, so its field is the one that the middle would have without the faces' distortions. r²SCAN+rVV10's edges are those of a crystal that repeats the film's middle, on a Γ-centred mesh and without spin–orbit coupling. Each other method's edges are those, moved by its difference from r²SCAN+rVV10 in the bulk. r²SCAN+rVV10, PBEsol, LDA and RPBE, whose gaps are too small, are each self-consistent in the whole stack, as is TASK, whose gap is wider. The values with HSE06's edges keep r²SCAN+rVV10's potential and Fermi level in the stack. The polarisation is the Berry phase of the crystal that repeats the middle, and the displacement field adds the electrons' response to the film's field, by PBEsol's optical permittivity. A layer's offset is null where it lacks a fifth or more of the bulk's anions. A contact is a pair within 1.2 times the sum of its covalent radii, and isn't a bond where anions lie between two metals.", "known_errors": "These ideal interfaces miss our marks against measured ones, which are rough, oxidised and full of defects. Our 52 barriers with HSE06's edges are a mean of 0.6 eV (28%) off, counting three that we couldn't calculate as wholly wrong, and their changes between electrodes 0.47 eV (94%), with 71% of signs right. In GaN the Fermi level always came out too near the valence band, by up to 1.2 eV. In our own tests, HSE06 in the whole stack differed from its edges alone by a mean of 0.15 eV, and by up to 0.7 (25%). An electrode twice as thick moved two stacks' barriers by up to 0.07 eV (3%), and Quantum ESPRESSO matched VASP's PBEsol barriers to a mean of 0.01 eV (under 1%). The barriers' changes on switching also miss our mark. Eight are a mean of 0.7 eV (130%) from measured ones, which is worse than guessing no change. SrRuO₃'s screening length on BaTiO₃ is 2.1 and 3.4 times two measured ones. An electrode twice as thick moved two stacks' changes by 0.05 eV (14 and 10%). Faces of nearly the same energy can have very different barriers, and the search can miss a lower one. Between HfO₂, Hf₀.₅Zr₀.₅O₂ and ZrO₂ on one electrode, beyond the usual shift between those films, 30% of the barriers differed by over 0.25 eV (14% of their mean), and the worst by 2.5 eV, which can reverse the change on switching. So such a difference may come from the face that was found, and not from the film or electrode.", "numerical_checks": "The relaxation took 14 DFT points, and left a largest force of 0.022 eV/Å. With the faces' tails fitted, r²SCAN+rVV10's voltage across the film, as the top's barrier less the bottom's, is -0.41 V, where a plain line gives -0.43. A single point with spin ended with moments of up to 0.29 µB, on Ti, and an energy 0.088 eV a cell lower. A finer k-mesh moves PBEsol's barriers by up to 0.033 eV (0.8% of its gap), and the voltage across the film from -0.349 to -0.309 V (by 11%). Spin moves r²SCAN+rVV10's barriers by up to 0.024 eV (0.5% of its gap), and the voltage across the film from -0.410 to -0.381 V (by 7%).", "the_film's_bulk": {"lattice": "held at the film's in the plane", "atoms_in_its_cell": 12, "that_cell's_r²SCAN+rVV10_edges_A": [5.14, 4.934, 5.127], "angles_deg": [90.0, 90.0, 90.0], "gaps_eV": {"r²SCAN+rVV10": 4.6, "PBEsol": 4.02, "LDA": 3.97, "RPBE": 4.14, "TASK": 5.31, "HSE06": 5.76}, "the_polar_phase's_r²SCAN+rVV10_polarisation_across_the_film_uC_per_cm2": 60.9, "its_PBEsol_optical_permittivity": 5.24}, "the_electrodes": {"crystal": "rock-salt TiN", "face": "Ti-ended TiN(111)", "r²SCAN+rVV10_bulk_a_b_c_A": [4.222, 4.222, 4.222], "principal_strains_to_fit_the_film_percent": [-0.6, -0.8], "atomic_planes": 7, "atoms_in_its_first_plane": {"Ti": 10}}, "on_switching": {"about": "The downward state is the upward one inverted. Each polarity has its own lowest interfaces, so these include any change in their bonding or registry, which a real electrode may not follow. The effective screening length is ε₀ times the barrier's change over the displacement field's, and is negative where that bonding outweighs the imperfect screening.", "either_electrode": {"electron_barrier_with_the_polarisation_pointing_away_less_towards_it_eV": {"r²SCAN+rVV10": 0.41, "PBEsol": 0.35, "LDA": 0.3, "RPBE": 0.34, "TASK": 0.53, "the_methods_agree_in_sign": "yes", "PBEsol_on_a_finer_k-mesh": 0.31, "r²SCAN+rVV10_with_spin": 0.38}, "r²SCAN+rVV10_effective_screening_length_A": 0.033}}, "polarised_upwards": {"outcome": "It stays polar, with 92% of the bulk's polarisation across its middle.", "between_the_outermost_cation_planes_A": 17.81, "barriers_at_the_bottom_and_top_eV": {"HSE06's edges on r²SCAN+rVV10's line-up": {"for_electrons": [1.42, 1.01], "for_holes": [4.36, 4.77]}, "r²SCAN+rVV10": {"for_electrons": [1.01, 0.6], "for_holes": [3.62, 4.03]}, "PBEsol": {"for_electrons": [0.87, 0.52], "for_holes": [3.18, 3.53]}, "LDA": {"for_electrons": [0.81, 0.51], "for_holes": [3.18, 3.49]}, "RPBE": {"for_electrons": [0.88, 0.54], "for_holes": [3.29, 3.63]}, "TASK": {"for_electrons": [1.23, 0.71], "for_holes": [4.1, 4.63]}, "PBEsol_on_a_finer_k-mesh": {"for_electrons": [0.84, 0.53], "for_holes": [3.21, 3.52]}, "r²SCAN+rVV10_with_spin": {"for_electrons": [0.99, 0.61], "for_holes": [3.64, 4.02]}}, "upward_field_in_the_film_MV_per_cm": {"r²SCAN+rVV10": -2.3, "PBEsol": -2.0, "LDA": -1.7, "RPBE": -1.9, "TASK": -3.0}, "r²SCAN+rVV10_in_the_middle": {"upward_polarisation_of_its_structure_at_no_field_uC_per_cm2": 56.3, "upward_displacement_field_uC_per_cm2": 55.2, "strain_across_the_film_percent": 0.0}, "r²SCAN+rVV10_cation_planes_from_the_bottom": {"height_A": [0.0, 2.54, 5.11, 7.68, 10.24, 12.81, 15.39, 17.81], "cations'_offset_above_their_layer's_anions_A": [null, 0.26, 0.28, 0.28, 0.28, 0.28, 0.27, null], "that_offset_in_the_bulk_A": [0.3, 0.3, 0.3, 0.3, 0.3, 0.3, 0.3, 0.3], "states_at_the_Fermi_level_per_eV_and_cation": [0.22, 0.011, 0.0014, 0.00022, 0.00053, 0.0074, 0.066, 0.28], "nearest_phase_of_each_pair_of_neighbouring_layers": ["polar upwards", "polar upwards", "polar upwards", "polar upwards", "polar upwards", "polar upwards", "polar upwards, but distorted"], "cations'_mean_Bader_charge_e": [2.24, 2.66, 2.66, 2.67, 2.66, 2.66, 2.62, 1.84]}, "r²SCAN+rVV10_interfaces": {"bottom": {"outermost_cations_to_the_electrode's_first_plane_A": 2.78, "that_plane's_buckling_A": 0.18, "outermost_non-metals'_heights_beyond_those_cations_A": {"O": [1.39, 1.39, 1.47, 1.47, 1.58, 1.68]}, "contacts_from_the_film_to_the_electrode": [{"pair": "O–Ti", "per_nm2": 23.7, "shortest_and_mean_A": [2.07, 2.15]}, {"pair": "Hf–Ti", "per_nm2": 11.8, "shortest_and_mean_A": [2.92, 3.32]}, {"pair": "Zr–Ti", "per_nm2": 13.1, "shortest_and_mean_A": [2.99, 3.4]}], "Bader_charge_of_the_electrode's_nearer_half_e_per_nm2": 6.04, "outermost_non-metals'_mean_Bader_charges_e": {"O": -1.41}, "search": "PET-MAD relaxed 192 structures, and DFT tried 4. In J/m² over the chosen one they had 0.00, 0.08, 0.07, 0.08 in r²SCAN+rVV10, roughly, and 0.00, 0.00, 0.00, 0.11 on PET-MAD."}, "top": {"outermost_cations_to_the_electrode's_first_plane_A": 2.61, "that_plane's_buckling_A": 0.25, "outermost_non-metals'_heights_beyond_those_cations_A": {"O": [0.59, 1.22, 1.26, 1.37, 1.46, 1.46]}, "contacts_from_the_film_to_the_electrode": [{"pair": "O–Ti", "per_nm2": 21.0, "shortest_and_mean_A": [2.01, 2.13]}, {"pair": "Zr–Ti", "per_nm2": 14.5, "shortest_and_mean_A": [2.87, 3.3]}, {"pair": "Hf–Ti", "per_nm2": 14.5, "shortest_and_mean_A": [2.9, 3.33]}], "the_film_is_reconstructed_here": "Its atoms under the outermost cations lie up to 0.8 Å from the bulk's sites.", "Bader_charge_of_the_electrode's_nearer_half_e_per_nm2": 5.55, "outermost_non-metals'_mean_Bader_charges_e": {"O": -1.4}, "search": "PET-MAD relaxed 192 structures, and DFT tried 4. In J/m² over the chosen one they had 0.08, 0.13, 0.00, 0.26 in r²SCAN+rVV10, roughly, and -0.05, -0.03, 0.00, 0.01 on PET-MAD."}}, "r²SCAN+rVV10_structure": {"formula": "O96Hf24Zr24Ti40N30", "cell_A": [[5.14, 0.0, 0.0], [0.004, 14.803, 0.0], [0.936, 4.179, 30.417]], "only_these_atoms_are_printed": "those from 0.7 Å inside the outermost cations' planes to 3.7 Å outside", "atoms_x_y_z_A": "Ti 3.30 12.53 -2.88; Ti 0.66 13.97 -2.84; Ti 0.70 11.00 -2.83; Ti 0.72 5.06 -2.79; Ti 3.17 9.55 -2.77; Ti 3.27 3.61 -2.77; Ti 3.30 6.62 -2.75; Ti 3.15 0.66 -2.73; Ti 0.68 2.12 -2.73; Ti 0.60 8.04 -2.70; O 1.57 12.51 -1.68; O 4.13 11.05 -1.58; O 1.43 0.60 -1.47; O 4.02 13.90 -1.47; O 1.45 9.52 -1.39; O 4.06 8.24 -1.39; Zr 2.43 2.72 -0.04; Zr 2.42 7.70 -0.03; Hf 5.06 0.22 -0.01; Hf 4.99 5.13 0.00; Hf 5.01 9.98 0.01; Zr 2.58 12.58 0.07; Hf 4.83 7.30 17.63; Zr 2.49 0.49 17.79; Hf 0.02 12.47 17.79; Zr 2.37 10.27 17.80; Zr 2.72 4.82 17.93; Hf 0.15 3.02 17.94; O 4.23 1.35 18.40; O 0.67 10.75 19.04; O 3.35 6.50 19.07; O 0.68 13.83 19.18; O 3.33 9.22 19.27; O 0.71 7.83 19.28; Ti 1.75 12.27 20.28; Ti 4.12 1.86 20.34; Ti 4.24 4.81 20.36; Ti 4.22 10.77 20.41; Ti 1.65 6.33 20.42; Ti 1.62 3.35 20.42; Ti 1.57 9.29 20.48; Ti 4.23 13.72 20.49; Ti 4.13 7.84 20.51; Ti 1.59 0.32 20.53"}}, "run_times": ["r²SCAN+rVV10 relaxation of the film's bulk crystal in VASP, 2 runs (12 atoms): 683 to 974 s each on 32 vCPUs (AMD EPYC).", "r²SCAN+rVV10, PBEsol, LDA, RPBE, TASK band edges of the film's bulk crystal in VASP (12 atoms): 153 s on 32 vCPUs (AMD EPYC).", "HSE06 band edges of the film's bulk crystal in VASP (12 atoms): 2,646 s on 32 vCPUs (AMD EPYC).", "r²SCAN+rVV10 Berry phases and PBEsol optical permittivity of the film's bulk crystal in VASP (12 atoms): 1,337 s on 32 vCPUs (AMD EPYC).", "r²SCAN+rVV10 relaxation of an electrode's bulk crystal in VASP (8 atoms): 752 s on 16 vCPUs (AMD EPYC).", "search for an interface's structure with the learned potential PET-MAD, 2 runs (142 atoms): 731 to 807 s each on 32 vCPUs (AMD EPYC, Intel Xeon).", "first relaxation of a capacitor with the learned potential PET-MAD, 8 runs (178 to 214 atoms): 19 to 29 s each on 8 vCPUs (AMD EPYC).", "r²SCAN+rVV10 relaxation of a capacitor in VASP, with steps from PET-MAD, 9 runs (178 to 214 atoms): 2,966 to 9,835 s each on 32 vCPUs (AMD EPYC, Intel Xeon).", "r²SCAN+rVV10 single point of a capacitor in VASP, with Bader charges by critic2 (214 atoms): 3,554 s on 32 vCPUs (AMD EPYC).", "PBEsol, LDA, RPBE single points of a capacitor in VASP (214 atoms): 3,660 s on 32 vCPUs (Intel Xeon).", "PBEsol single point of a capacitor in VASP (214 atoms): 3,837 s on 32 vCPUs (Intel Xeon).", "r²SCAN+rVV10 single point of a capacitor with spin in VASP (214 atoms): 6,940 s on 32 vCPUs (AMD EPYC).", "TASK single point of a capacitor in VASP (214 atoms): 1,714 s on 32 vCPUs (Intel Xeon).", "r²SCAN+rVV10 band edges and Berry phase of a crystal that repeats the film's middle in VASP (12 atoms): 79 s on 32 vCPUs (AMD EPYC)."]}